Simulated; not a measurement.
{"material": "amorphous SiO₂/largely crystalline HfO₂ with an oxide layer of 75% Sn and 25% W", "family": "dipole layers between amorphous silica and largely crystalline hafnia", "design": {"dopant": "Sn", "codopant": "W", "share": 25}, "added_cations_1e14_per_cm2": {"Sn": 5.44, "W": 1.81}, "method": "Learned potentials made this structure. NEP89 quenched the two films, and PET-MAD relaxed them, and then, with every mass set to 25 u, melted the middle of the stack at 5000 K, held it at 3200 K for 4.5 ps, cooled it to 1400 K in 9 ps and then to 100 K, and relaxed it. r²SCAN at 500 eV (PAW, Γ point, dipole correction) then relaxed it for up to 12 steps, towards 0.12 eV/Å. Atoms tagged 0 stayed where the potentials put them, and those tagged 2 moved as one body. The undoped stacks' and crystalline oxides' values were calculated beforehand in the DFT code, with the same PAW files. A threshold shift is the vacuum step of a blank, which is the same stack with a layer of HfO₂, less this stack's.", "check_against_measurements": "This method missed its check: for six elements, differences between mean shifts were 0.32 V off, where 0.25 was allowed and predicting no change gives 0.44. That supports a large change's direction, and not its size. The other quantities are unchecked. No measured shift was compared for Sn. No measured shift was compared for W.", "limits": "There is no silicon channel, gate metal or fixed charge, and the layer was put at the interface by hand. The potentials have no explicit long-range electrostatics. PET-MAD's energies favour large dipoles more than r²SCAN's do, so it probably exaggerates differences between layers. The slab's free faces can set its gap. The melt's height is fixed by an assumed volume for each oxide, which the added thickness mostly repeats.", "note": "This is one small glass. Its step scatters from glass to glass by 0.6 to 1.2 V, depending on the layer, so only the mean of many is a prediction. A state's shares are as the DFT code divides it among the atoms, and another division would give other shares.", "zero_of_the_shifts": "The blank only adds HfO₂ to HfO₂, which should shift nothing, yet its vacuum step lies 0.26 ± 0.05 V from that of the stack with no layer, for an unknown cause. So the zero of these shifts is unsure by about that much, and those from the blank were mostly more negative than the measured ones. This layer's mean shift is negative from the blank and positive from the stack with no layer, so the calculation doesn't show which way it moves a threshold.", "threshold_shift_of_all_cells_V": {"mean": -0.111, "standard_error": 0.076, "cells": 116, "mean_from_the_stack_with_no_layer": 0.153}, "left_out_of_the_mean_because": "the gap was under 0.2 eV", "r2SCAN": {"vacuum_step_hafnia_less_silica_eV": -1.755, "slab_gap_eV": 0.009, "highest_filled_state_shares": {"O": 0.85, "Si": 0.01, "Hf": 0.0, "Sn": 0.13, "W": 0.0}, "lowest_empty_state_shares": {"O": 0.98, "Si": 0.0, "Hf": 0.01, "Sn": 0.01, "W": 0.0}, "threshold_shift_V": 0.584, "largest_force_left_eV_per_angstrom": 0.344, "dopants": {"Sn": {"effective_coordination_number": 4.93, "oxygen_bond_angstrom": 2.059, "share_of_its_oxygens_on_Si": 0.3, "share_of_its_oxygens_on_Hf": 0.3}, "W": {"effective_coordination_number": 3.86, "oxygen_bond_angstrom": 1.786, "share_of_its_oxygens_on_Si": 0.0, "share_of_its_oxygens_on_Hf": 0.38}}, "Si_O_Si_bridges": 45, "oxygens_on_one_Si": 6, "O_O_bonds": 0}, "structure_from_the_learned_potentials": {"cell_angstrom": [10.5, 10.5, 30.0], "elements": "O O O O O Si Si O O O O O O O Si O O Si O O O Si Si Si Si O O Si O O O Si O Si O O O O O O O Si O O O Si O Si O O Si Si O O Si O Si O O Si Si O O O Si O Si O O Si O Si Hf Hf Hf Hf Hf O O O O Hf O O Hf O Hf Hf Hf O O O O Hf O Hf O O O O O O O O O O O O O O O Hf Hf O Hf O Hf O O O Hf O Hf O O O O Hf O Hf O Hf Hf Hf O O O O O O O O O Hf Sn W Sn O Sn Sn O O W O O O O O O Sn O Sn O O O O O O O O", "tags": "11101111001111100001111010001011000001101101100001000001001011000110000121212121212221212211122211122221221121121221221211112211111121221221221111111111111111111111111111", "positions_angstrom": [[3.048, 7.007, 13.193], [2.736, 7.547, 10.6], [2.062, 4.448, 10.174], [6.349, 4.383, 5.908], [6.94, 8.901, 9.516], [3.826, 7.409, 11.847], [1.527, 4.207, 11.712], [4.544, 8.886, 11.932], [3.03, 7.819, 6.26], [0.044, 4.913, 8.638], [10.434, 10.487, 10.389], [8.323, 2.453, 12.203], [8.385, 9.736, 11.759], [7.24, 4.767, 11.299], [3.484, 10.14, 12.034], [4.617, 9.996, 6.429], [5.6, 1.878, 5.914], [1.66, 4.864, 8.695], [2.139, 3.711, 7.662], [1.856, 6.762, 17.207], [7.509, 7.292, 11.518], [7.781, 3.281, 10.948], [2.5, 8.849, 9.615], [7.954, 4.515, 6.172], [6.524, 6.152, 10.938], [3.749, 8.804, 8.609], [10.024, 2.492, 7.594], [2.183, 3.877, 6.042], [6.692, 2.577, 10.021], [4.959, 3.397, 7.988], [0.175, 8.524, 12.403], [9.838, 2.268, 12.812], [3.728, 3.622, 5.612], [8.817, 10.15, 6.308], [9.662, 0.844, 5.577], [1.021, 2.878, 5.446], [1.15, 9.013, 8.607], [5.41, 3.278, 12.632], [6.378, 6.364, 9.336], [2.187, 6.271, 8.1], [0.434, 3.029, 11.902], [4.138, 2.624, 11.898], [5.723, 0.973, 8.387], [9.391, 8.3, 9.828], [2.677, 10.14, 10.601], [6.803, 7.678, 8.459], [1.872, 5.429, 5.633], [10.202, 9.527, 9.091], [5.679, 7.827, 7.29], [4.118, 1.071, 12.364], [5.149, 3.364, 6.36], [10.038, 2.383, 5.966], [9.385, 9.998, 7.81], [8.171, 4.303, 7.788], [5.798, 0.552, 6.805], [4.178, 2.491, 10.262], [9.48, 3.697, 8.536], [8.848, 3.365, 5.426], [10.23, 0.696, 12.892], [4.233, 8.568, 7.095], [8.037, 8.581, 10.71], [9.097, 3.3, 10.004], [7.244, 10.468, 6.425], [8.555, 5.945, 5.656], [9.135, 7.288, 6.375], [2.882, 3.551, 12.371], [5.359, 2.355, 9.175], [8.223, 7.359, 7.734], [0.26, 7.228, 6.553], [1.817, 6.752, 6.588], [8.934, 8.699, 5.574], [10.024, 9.928, 11.925], [0.854, 1.432, 24.138], [5.075, 4.958, 20.39], [3.448, 3.182, 23.053], [10.126, 8.457, 20.452], [8.697, 6.682, 23.03], [3.724, 3.173, 20.872], [2.332, 4.931, 22.757], [6.258, 6.863, 20.367], [7.577, 4.933, 22.745], [2.42, 3.224, 19.1], [4.819, 3.186, 24.526], [7.261, 10.176, 24.563], [6.113, 1.43, 24.149], [8.933, 10.262, 20.849], [3.449, 6.684, 23.05], [7.593, 3.228, 19.152], [8.695, 10.182, 23.029], [2.006, 3.18, 24.574], [6.274, 7.389, 17.575], [8.6, 8.482, 19.02], [3.598, 4.971, 18.996], [6.114, 4.932, 24.146], [10.064, 3.182, 24.505], [0.858, 4.929, 24.14], [3.623, 1.42, 18.955], [3.6, 8.414, 19.035], [8.995, 1.585, 18.907], [4.859, 1.438, 22.568], [4.859, 8.432, 22.566], [7.262, 6.682, 24.561], [2.004, 6.682, 24.566], [3.751, 10.209, 20.93], [7.578, 8.431, 22.742], [10.106, 1.435, 22.548], [9.893, 3.247, 16.683], [8.943, 3.181, 20.926], [10.106, 8.436, 22.55], [9.921, 10.266, 17.142], [1.685, 1.174, 15.213], [6.115, 8.429, 24.145], [7.765, 6.546, 18.927], [7.262, 3.183, 24.563], [0.858, 8.433, 24.137], [3.726, 6.652, 20.952], [3.447, 10.185, 23.049], [4.818, 10.185, 24.521], [6.192, 3.193, 20.689], [2.003, 10.183, 24.57], [2.407, 10.178, 19.188], [8.917, 6.667, 20.848], [5.082, 1.432, 20.358], [6.231, 9.925, 20.092], [10.065, 6.683, 24.504], [4.818, 6.684, 24.526], [0.994, 3.174, 20.598], [4.99, 8.409, 20.487], [1.056, 4.953, 18.847], [2.344, 6.682, 19.195], [1.909, 3.379, 17.086], [10.289, 4.932, 20.452], [8.695, 3.183, 23.03], [10.318, 1.461, 20.433], [2.33, 1.434, 22.755], [10.106, 4.93, 22.552], [7.314, 4.377, 14.529], [2.333, 8.436, 22.756], [4.856, 4.937, 22.567], [0.937, 6.692, 20.689], [10.062, 10.188, 24.503], [7.577, 1.431, 22.751], [6.468, 1.509, 18.871], [7.832, 10.423, 18.82], [0.59, 1.581, 16.779], [6.048, 8.62, 16.269], [5.29, 4.649, 14.103], [6.988, 9.968, 16.988], [1.053, 7.041, 13.537], [0.644, 5.106, 16.756], [2.519, 9.782, 13.253], [1.054, 8.456, 15.083], [8.197, 3.087, 15.451], [7.504, 1.577, 15.066], [9.668, 6.718, 17.257], [5.037, 6.291, 11.63], [0.974, 10.23, 20.656], [0.904, 5.6, 12.168], [2.084, 9.832, 17.176], [0.342, 8.383, 16.991], [1.135, 1.427, 18.744], [2.521, 9.888, 15.205], [6.426, 4.927, 18.88], [6.872, 7.999, 14.911], [0.974, 8.458, 18.947], [7.444, 3.325, 17.092], [4.391, 9.173, 15.709], [8.926, 4.876, 18.982], [0.563, 5.608, 14.847], [9.759, 2.871, 14.296]]}, "structure_after_r2SCAN": {"cell_angstrom": [10.5, 10.5, 30.0], "elements": "O O O O O Si Si O O O O O O O Si O O Si O O O Si Si Si Si O O Si O O O Si O Si O O O O O O O Si O O O Si O Si O O Si Si O O Si O Si O O Si Si O O O Si O Si O O Si O Si Hf Hf Hf Hf Hf O O O O Hf O O Hf O Hf Hf Hf O O O O Hf O Hf O O O O O O O O O O O O O O O Hf Hf O Hf O Hf O O O Hf O Hf O O O O Hf O Hf O Hf Hf Hf O O O O O O O O O Hf Sn W Sn O Sn Sn O O W O O O O O O Sn O Sn O O O O O O O O", "tags": "11101111001111100001111010001011000001101101100001000001001011000110000121212121212221212211122211122221221121121221221211112211111121221221221111111111111111111111111111", "positions_angstrom": [[3.068, 7.198, 13.246], [2.74, 7.631, 10.642], [1.981, 4.474, 10.217], [6.349, 4.383, 5.908], [6.922, 8.928, 9.492], [3.843, 7.532, 11.865], [1.501, 4.27, 11.768], [4.55, 8.999, 11.925], [3.03, 7.819, 6.26], [0.044, 4.913, 8.638], [10.414, 10.589, 10.319], [8.265, 2.59, 12.297], [8.343, 9.872, 11.693], [7.282, 4.846, 11.279], [3.505, 10.267, 11.941], [4.617, 9.996, 6.429], [5.6, 1.878, 5.914], [1.66, 4.864, 8.695], [2.139, 3.711, 7.662], [1.4, 7.355, 17.081], [7.492, 7.39, 11.536], [7.777, 3.335, 10.954], [2.502, 8.9, 9.591], [7.954, 4.515, 6.172], [6.543, 6.223, 10.96], [3.749, 8.804, 8.609], [10.024, 2.492, 7.594], [2.183, 3.877, 6.042], [6.654, 2.623, 10.069], [4.959, 3.397, 7.988], [0.133, 8.674, 12.246], [9.73, 2.357, 12.964], [3.728, 3.622, 5.612], [8.817, 10.15, 6.308], [9.662, 0.844, 5.577], [1.021, 2.878, 5.446], [1.15, 9.013, 8.607], [5.35, 3.469, 12.517], [6.328, 6.41, 9.374], [2.187, 6.271, 8.1], [0.307, 3.261, 12.17], [4.122, 2.686, 11.835], [5.723, 0.973, 8.387], [9.378, 8.337, 9.855], [2.723, 10.234, 10.506], [6.803, 7.678, 8.459], [1.872, 5.429, 5.633], [10.202, 9.527, 9.091], [5.679, 7.827, 7.29], [4.221, 1.147, 12.322], [5.149, 3.364, 6.36], [10.038, 2.383, 5.966], [9.385, 9.998, 7.81], [8.171, 4.303, 7.788], [5.798, 0.552, 6.805], [4.138, 2.533, 10.216], [9.48, 3.697, 8.536], [8.848, 3.365, 5.426], [10.2, 0.807, 12.878], [4.233, 8.568, 7.095], [8.01, 8.664, 10.692], [9.098, 3.283, 10.019], [7.244, 10.468, 6.425], [8.555, 5.945, 5.656], [9.135, 7.288, 6.375], [2.83, 3.53, 12.373], [5.356, 2.358, 9.164], [8.223, 7.359, 7.734], [0.26, 7.228, 6.553], [1.817, 6.752, 6.588], [8.934, 8.699, 5.574], [9.973, 10.093, 11.838], [0.039, 2.152, 24.018], [4.296, 5.648, 20.3], [2.633, 3.902, 22.933], [9.37, 9.14, 20.299], [7.882, 7.402, 22.91], [2.93, 3.887, 20.743], [1.517, 5.651, 22.638], [5.418, 7.622, 20.181], [6.762, 5.653, 22.625], [1.68, 3.905, 18.993], [4.004, 3.906, 24.407], [6.446, 10.896, 24.443], [5.298, 2.151, 24.029], [8.136, 10.954, 20.739], [2.634, 7.404, 22.93], [6.827, 3.93, 19.034], [7.88, 10.902, 22.909], [1.19, 3.9, 24.454], [5.886, 7.96, 17.179], [7.862, 9.169, 18.874], [2.845, 5.66, 18.908], [5.299, 5.652, 24.027], [9.248, 3.902, 24.385], [0.043, 5.65, 24.02], [2.856, 2.132, 18.848], [2.815, 9.132, 18.914], [8.21, 2.193, 18.762], [4.043, 2.158, 22.448], [4.044, 9.152, 22.446], [6.447, 7.402, 24.441], [1.189, 7.402, 24.447], [2.887, 10.93, 20.79], [6.763, 9.152, 22.622], [9.291, 2.156, 22.428], [9.375, 4.019, 16.571], [8.158, 3.9, 20.744], [9.291, 9.156, 22.43], [9.988, 10.932, 16.422], [1.775, 1.876, 15.074], [5.3, 9.15, 24.025], [6.927, 7.25, 18.87], [6.447, 3.903, 24.443], [0.042, 9.153, 24.018], [2.923, 7.38, 20.824], [2.632, 10.905, 22.93], [4.003, 10.905, 24.402], [5.42, 3.916, 20.592], [1.188, 10.903, 24.451], [1.629, 10.918, 19.055], [8.114, 7.372, 20.725], [4.274, 2.18, 20.295], [5.392, 10.691, 20.168], [9.25, 7.403, 24.384], [4.003, 7.404, 24.406], [0.211, 3.852, 20.432], [4.14, 9.149, 20.416], [0.319, 5.652, 18.718], [1.622, 7.365, 19.136], [1.401, 4.122, 16.889], [9.496, 5.638, 20.322], [7.88, 3.903, 22.91], [9.544, 2.176, 20.272], [1.515, 2.154, 22.635], [9.291, 5.65, 22.432], [7.122, 4.815, 14.287], [1.518, 9.156, 22.637], [4.041, 5.657, 22.447], [0.136, 7.413, 20.543], [9.247, 10.908, 24.384], [6.762, 2.152, 22.632], [5.672, 2.227, 18.801], [6.96, 11.114, 18.965], [0.284, 2.438, 16.286], [5.742, 9.364, 16.05], [5.06, 4.932, 13.844], [6.496, 10.673, 17.012], [1.062, 7.404, 13.418], [0.115, 5.759, 16.63], [2.417, 10.028, 13.086], [0.945, 8.901, 14.868], [7.756, 3.594, 15.46], [7.035, 2.097, 15.072], [9.249, 7.358, 16.734], [5.058, 6.37, 11.735], [0.155, 10.936, 20.447], [1.059, 5.725, 12.268], [1.631, 10.38, 16.987], [0.039, 8.908, 16.682], [0.394, 2.136, 18.437], [2.222, 10.477, 14.98], [5.656, 5.608, 18.78], [6.687, 9.052, 14.671], [0.205, 9.143, 18.715], [6.808, 4.005, 16.92], [4.038, 9.828, 15.579], [8.17, 5.644, 18.808], [0.152, 6.137, 14.663], [9.559, 2.763, 14.545]]}, "run_times": ["melt and quench of 2 cells with the learned potential PET-MAD, 64 runs (170 atoms): 2,104 to 5,144 s each on 4 vCPUs (AMD EPYC, Intel Xeon).", "r²SCAN relaxation, 128 runs (170 atoms): 124 to 938 s each on 16 vCPUs (AMD EPYC, Intel Xeon).", "HSE06 single point, 3 runs (170 atoms): 432 to 1,078 s each on 16 vCPUs (AMD EPYC, Intel Xeon)."]}